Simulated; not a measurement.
{"formula": "YCuZnP2", "space_group": "P3m1", "property": "electric field gradients and quadrupole couplings", "method": {"name": "r²SCAN", "program": "dft", "known_error": "In our tests on 74 crystals, 83 quadrupole couplings of various elements lay typically 10% from the measured ones, and within 25% four times in five, though small ones can be far off."}, "notes": ["The gradients are for atoms at rest. Vzz is the tensor's principal value of largest size. A coupling is the size of eQVzz/h, for the isotope's tabulated quadrupole moment Q (Stone, IAEA, INDC(NDS)-0833, 2021). A site's number counts its element's sites in the structure's order."], "caution": "The crystal's structure or ground state is in some doubt; see the notes after the results.", "values": {"sites": {"Y": {"Vzz_1e21_V_per_m2": 0.56, "asymmetry": 0.0}, "Cu": {"Vzz_1e21_V_per_m2": 2.21, "asymmetry": 0.0, "Vzz_axis": "along c (towards a neighbouring P)", "isotope": "63Cu", "quadrupole_coupling_size_MHz": 11.7, "highest_NQR_line_MHz": 5.87}, "Zn": {"Vzz_1e21_V_per_m2": -0.49, "asymmetry": 0.0, "isotope": "67Zn", "quadrupole_coupling_size_MHz": 1.45, "highest_NQR_line_MHz": 0.436}, "P1": {"Vzz_1e21_V_per_m2": -0.67, "asymmetry": 0.0}, "P2": {"Vzz_1e21_V_per_m2": 0.86, "asymmetry": 0.0}}}, "structure": {"cell": {"a": 3.954, "c": 6.54}, "sites": [["Y", "1a", 0, 0, 0], ["Cu", "1b", "1/3", "2/3", 0.3443], ["Zn", "1c", "2/3", "1/3", 0.6078], ["P", "1b", "1/3", "2/3", 0.7277], ["P", "1c", "2/3", "1/3", 0.2415]], "relaxed_in": "r²SCAN", "starting_structure": "a calculated one from the Materials Project"}, "ground_state": {"method": "r²SCAN", "program": "dft", "energy_above_hull_meV_per_atom": 0, "magnetic_order": "none"}, "notes_on_the_results": {"notes": ["By Löwdin's projections, Cu's d orbitals hold 9.75 electrons, and dxy + dx²−y² − (dxz + dyz)/2 − dz² is +0.01, with z along the axis of Vzz. These counts move charge from anions to cations, so they compare only between sites with like neighbours, and to about 0.03 electron. A positive imbalance makes Vzz more positive, but uneven p orbitals, which aren't counted, often outweigh it.", "The remaining notes are on the crystal's structure and ground state.", "In r²SCAN, a gap as narrow as this crystal's is often half the real one, or less."]}, "run_times": {"this_property": ["r²SCAN single point with electric field gradients (5 atoms, 450 k-points): 11 s on 4 vCPUs (AMD EPYC).", "r²SCAN single point (5 atoms, 450 k-points): 11 s on 4 vCPUs (AMD EPYC).", "Together these used 88 vCPU-seconds."]}}